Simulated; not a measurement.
{"formula": "Cs3NaMn2Cl9", "space_group": "P-3m1", "property": "band gap", "method": {"name": "HSE06, without phonons or spin–orbit coupling", "program": "dft", "known_error": "In our tests HSE06 and r²SCAN disagreed on which magnets are half-metals, as on Co₂MnSi and Co₂FeSi, and we have no test of one spin's gap against measurement."}, "notes": ["HSE06 exaggerates a metal's splitting of the spins, and can make a half-metal of one that really has no such gap, or no moments.", "The calculation keeps the crystal's symmetry, so it could miss a gap that needs orbitals or charges to order, or atoms to pair.", "The remaining notes are on the crystal's structure and ground state.", "r²SCAN+U+rVV10 can choose the wrong magnetic order, or give one to a crystal that really has none."], "caution": "The crystal's structure or ground state is in some doubt; see the notes after the results.", "values": {"band_gap_eV": 0.0, "gap_of_one_spin_eV": 5.28, "sizes_of_the_largest_moments_within_atomic_spheres_μB": {"Mn": 4.2}}, "structure": {"cell": {"a": 7.201, "c": 8.896}, "sites": [["Cs", "1a", 0, 0, 0], ["Cs", "2d", "1/3", "2/3", 0.3412], ["Na", "1b", 0, 0, 0.5], ["Mn", "2d", "1/3", "2/3", 0.8343], ["Cl", "3e", 0.5, 0, 0], ["Cl", "6i", 0.1734, 0.8266, 0.683]], "relaxed_in": "r²SCAN+U+rVV10 (U = 1.7 eV on Mn)", "starting_structure": "a calculated one from the Alexandria database"}, "ground_state": {"method": "r²SCAN+U+rVV10", "program": "dft", "energy_above_hull_meV_per_atom": 0, "band_gap_eV": 0.0, "magnetic_order": "ferromagnetic", "kind_of_order_is_decided_in_this_method": false}, "notes_on_the_results": {"notes": ["It is a half-metal in HSE06: the minority spin has a gap of 5.28 eV, with the Fermi level about 1.3 eV above the gap's lower edge.", "In r²SCAN+U+rVV10 it is a half-metal too.", "The remaining notes are on the crystal's structure and ground state.", "The magnetic order is undecided, since the lowest states are too close to rank with confidence.", "The Mn ions lie on a symmetry axis and, by a rough count from the net moment, may have their d level partly filled, and no run started from a Jahn–Teller distortion that alternates from ion to ion. So r²SCAN+U+rVV10 could have missed a gap that needs such a distortion, or an order of the orbitals or charges.", "The ground state's Fermi level lies about 0.2 eV below a gap of about 3.3 eV, with 1 hole between them for every 15 atoms.", "The crystal comes out as a metal with its U, which suits insulators: a U favours moments, and an order of charges or orbitals that would open a gap can be missed."]}, "run_times": {"this_property": ["HSE06 single point with band energies (15 atoms, 36 k-points, bands at 3 k-points, spin-polarised): 1.7 min on 16 vCPUs (Intel Xeon).", "HSE06 single point with band energies (15 atoms, 36 k-points, bands at 3 k-points, spin-polarised): 57 s on 32 vCPUs (Intel Xeon).", "PBEsol+U single point, 2 runs (15 atoms, 9 k-points, spin-polarised): 9 to 16 s each on 4 vCPUs (Intel Xeon).", "PBEsol+U search for the lowest filling of the orbitals (15 atoms, 9 k-points, spin-polarised, light settings): 15 s on 4 vCPUs (Intel Xeon).", "Together these used 60 vCPU-minutes."]}}